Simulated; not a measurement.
{"material": "amorphous Sc₂O₃", "defect": "N in place of O", "method": "These results are calculated by density functional theory, in the hybrid HSE06 unless a key names another functional. The film is modelled by 6 periodic cells, with no surface, which were chosen from 11 for a low energy and a wide gap. First the learned potential PET-MAD-S 1.6 quenched them from the melt at about 300 K/ps, with springs to keep hot anions from pairing. r²SCAN then aged each by keeping whichever of over 100 local disturbances lowered it, and r²SCAN+rVV10 relaxed it to zero stress. Plain r²SCAN then relaxed its atoms once more. Each site is a random O atom of a cell. The film only relaxes about the defect, and isn't melted or annealed with it, so an impurity that was there during growth may be bonded otherwise. Our plane-wave PAW DFT code relaxed each charge at fixed volume and spin, first in r²SCAN (500 eV) from distorted starts and from the neighbouring charges' structures, and then in HSE06 (450 eV) from the best of those, at Γ. Spin–orbit coupling and zero-point motion are left out. Charged cells have Kumagai and Oba's correction, and vertical levels that of Gake et al., both in our own code, with the film's dielectric constants from perturbation theory in r²SCAN, at Γ in one to three of its cells.", "known_error": "In our tests, mostly on vacancies, H and main-group guests in oxides and nitrides, a site's thermodynamic level in HSE06 moved by 0.05 eV in VASP at the same structures (root mean square), by 0.2 in a cell four times as large, and by 0.2 with 60% more starts, which moved a mean of six sites by 0.1. Most hardly moved, and a few by 1 eV or more. Those starts moved HSE06's vertical levels by 0.4 eV, and formation energies in both HSE06 and r²SCAN by 0.2, apart from two sites in Si₃N₄. Where we compared them, HSE06's gaps of such cells lay from about 1.5 eV under measured ones (SiO₂ and AlN) to about 1 over (Nb₂O₅), so whether a level near an edge is in a real film's gap isn't settled.", "check_against_measurements": "In HSE06, eleven vertical levels in amorphous oxides were 0.9 eV from measured absorption, photoemission and detrapping energies (root mean square), which misses our bar of 0.6, though an absorption also has the attraction that these leave out. The error in a change was 1.2 eV, against 2.1 for predicting none. HSE06's thermodynamic levels in two silicate glasses failed against redox potentials in melts: under 80% of pairs were in order, and changes were worse than predicting none. A melt compensates each charge and these cells don't, and the errors follow the defect's charge, by about 1 eV for each unit.", "definitions": "A level is the Fermi level at which two relaxed charges are equal in energy, whatever barrier lies between them. A vertical level keeps the atoms of its first charge, and has no attraction between electron and hole. Each method's edges are its own highest filled and lowest empty levels of the same cell with nothing added. They can be tail states, and they and the film's own traps can lie on the miscoordinated atoms that a fast quench leaves. U is the level at which a charge gains an electron less that at which it loses one. It is given only at sites where every carrier is on or beside the defect, so its mean needn't be the difference of the mean levels. A carrier counts as spread if under about half of it lies in a sphere of 15 atoms' volume. So small a cell can't hold a shallow, hydrogen-like state. A state with no unpaired electron is spin-restricted. Each method has its own state of each charge, which is the lowest that it found, except that one with a spread carrier has to be 0.7 eV lower to count, and one with a carrier trapped elsewhere 0.5 eV. Charges that weren't tried can be lower, as the film itself can trap further carriers. A bond is any contact within 0.45 Å of the covalent radii's sum that no third atom bridges at over 80°. Formation energies have the Fermi level at the method's own valence edge, and exchange atoms with N₂ molecules and O₂ molecules. They leave out what the glass itself gained, where undoing the defect shows a gain. An atom's spin or share is that in its Voronoi cell.", "charges_tried": ["+1", "0", "−1"], "site": "5 of 6", "place_angstrom": [6.27, 8.39, 5.98], "bonds_of_the_O_that_was_there_in_r2scan": "Sc at 1.98, Sc at 2.05, Sc at 2.11, Sc at 2.48 Å", "the_host_cells_atoms_by_number_of_bonds_in_r2scan": {"O": {"3": 8, "4": 53, "5": 2}, "Sc": {"5": 11, "6": 26, "7": 5}}, "structure_before_relaxing_made_from_the_r2scan_host": {"lattice_angstrom": [[10.518, -0.123, 0.108], [-0.118, 10.982, 0.083], [0.105, 0.084, 10.846]], "positions_angstrom": {"O1": [6.5, -0.03, 3.46], "O2": [6.84, 2.67, 5.05], "O3": [3.23, 4.29, 2.77], "O4": [3.95, -0.95, 3.33], "O5": [5.04, 7.86, 0.3], "O6": [5.99, 0.11, 6.39], "O7": [1.18, 1.28, 5.27], "O8": [9.23, 2.09, 10.16], "O9": [8.89, 8.97, 6.63], "O10": [5.4, 5.91, -1.46], "O11": [10.9, 10.58, 10.19], "O12": [6.25, -0.32, 0.74], "O13": [9.0, -0.37, 1.39], "O14": [8.16, 3.49, 7.5], "O15": [5.26, 9.25, 8.31], "O16": [3.16, 1.71, 8.37], "O17": [5.86, 2.42, 2.44], "O18": [6.55, 3.13, 10.33], "O19": [8.63, 0.66, 7.03], "O20": [10.67, 5.75, 2.15], "O21": [0.53, 10.8, 7.45], "O22": [5.48, 3.18, 7.77], "O23": [0.5, 2.74, 8.07], "O24": [7.52, 6.22, 3.82], "O25": [0.6, 2.98, 2.21], "O26": [2.74, 4.35, 7.74], "O27": [1.46, 2.12, 10.8], "O28": [7.48, 7.95, 8.78], "O29": [11.72, 0.1, 1.99], "O30": [9.42, 0.78, 4.06], "O31": [5.35, 4.83, 4.64], "O32": [3.49, 9.95, 0.95], "O33": [5.79, 8.33, 3.07], "O34": [3.35, 1.62, 3.09], "O35": [3.02, 10.1, 9.26], "O36": [5.55, 5.5, 1.45], "O37": [8.7, 8.67, 3.5], "O38": [9.23, 3.96, 4.58], "O39": [8.34, 5.58, 9.3], "O40": [8.46, 2.61, 1.83], "O41": [0.13, 5.57, 7.64], "O42": [3.38, 10.1, 5.92], "O43": [1.27, 3.91, 5.24], "O44": [11.55, 6.57, 4.77], "O45": [8.19, 5.34, 1.13], "O46": [3.52, 7.18, 3.81], "O47": [-0.1, 8.02, 9.47], "O48": [8.73, 6.26, 6.18], "O49": [6.28, 5.56, 6.9], "O50": [2.6, 6.85, 1.38], "O51": [7.87, 8.06, 0.92], "O52": [2.52, 6.78, 9.68], "O53": [5.7, 11.73, 9.17], "O54": [8.25, 10.55, 9.48], "O55": [1.39, 8.05, 7.1], "O56": [3.48, 4.03, 10.62], "O57": [3.83, 2.79, 5.69], "O58": [3.76, 6.68, 6.73], "O59": [0.93, 9.63, 4.45], "O60": [-0.04, 8.36, 1.3], "O61": [3.76, 12.43, 0.53], "O62": [0.44, 4.79, 10.35], "Sc63": [4.93, 9.73, 10.27], "Sc64": [2.27, 8.16, 5.33], "Sc65": [4.77, 0.51, 2.03], "Sc66": [1.0, 6.9, 11.03], "Sc67": [4.08, 6.03, 10.86], "Sc68": [-0.15, 9.83, 2.69], "Sc69": [2.46, 0.13, 4.19], "Sc70": [1.27, 9.39, 8.56], "Sc71": [10.0, 0.84, 8.66], "Sc72": [1.88, 3.52, 9.44], "Sc73": [7.03, 6.83, 10.56], "Sc74": [2.06, 2.59, 6.62], "Sc75": [2.07, 5.88, 3.12], "Sc76": [4.53, 3.13, 3.89], "Sc77": [4.14, 10.96, 7.67], "Sc78": [3.9, 8.4, 2.1], "Sc79": [8.91, 6.89, 2.31], "Sc80": [9.2, 7.08, 8.05], "Sc81": [5.51, 6.31, 3.33], "Sc82": [9.27, 9.21, -0.13], "Sc83": [2.1, 6.3, 7.84], "Sc84": [7.44, 4.71, 5.33], "Sc85": [7.19, 9.55, 2.24], "Sc86": [7.39, 1.07, 10.39], "Sc87": [6.74, 4.52, 8.58], "Sc88": [9.63, 4.0, 8.81], "Sc89": [10.09, -0.31, 5.8], "Sc90": [7.99, 7.82, 5.19], "Sc91": [4.67, 2.43, 9.55], "Sc92": [5.48, 7.33, 7.62], "Sc93": [4.44, 4.57, 6.56], "Sc94": [2.24, 11.23, 10.89], "Sc95": [7.3, 9.84, 7.71], "Sc96": [10.63, 2.53, 4.25], "Sc97": [6.94, 1.9, 6.86], "Sc98": [2.62, 2.8, 1.51], "Sc99": [7.62, 1.66, 3.51], "Sc100": [6.74, 3.82, 1.28], "Sc101": [9.84, 4.16, 1.33], "Sc102": [5.27, 9.84, 4.9], "Sc103": [-0.06, 5.33, 5.59], "Sc104": [-0.33, 1.41, 0.99], "N105": [6.27, 8.39, 5.98]}}, "gap_in_hse06_ev": 5.32, "gap_in_r2scan_ev": 4.04, "levels": [{"charges": "+1/0", "above_valence_edge_in_hse06_ev": 1.85, "below_conduction_edge_in_hse06_ev": 3.47, "above_valence_edge_in_r2scan_ev": 0.95}, {"charges": "0/−1", "above_valence_edge_in_hse06_ev": 1.78, "below_conduction_edge_in_hse06_ev": 3.54, "above_valence_edge_in_r2scan_ev": 1.06}, {"charges": "+1/−1", "above_valence_edge_in_hse06_ev": 1.82, "below_conduction_edge_in_hse06_ev": 3.5, "above_valence_edge_in_r2scan_ev": 1.01}], "vertical_levels": [{"from_charge": "0", "to_charge": "+1", "above_valence_edge_in_hse06_ev": -0.21, "below_conduction_edge_in_hse06_ev": 5.54, "notes_on_hse06": ["Here it lies within the valence band."]}, {"from_charge": "0", "to_charge": "−1", "above_valence_edge_in_hse06_ev": 3.05, "below_conduction_edge_in_hse06_ev": 2.27}, {"from_charge": "−1", "to_charge": "0", "above_valence_edge_in_hse06_ev": 0.57, "below_conduction_edge_in_hse06_ev": 4.75}], "u_by_charge_in_hse06_ev": {"0": -0.07}, "states_in_hse06": [{"charge": "+1", "unpaired_electrons": 0, "carriers": "on or beside the defect", "lowest_of_the_charges_tried_at_fermi_levels": "below 1.82 eV", "formation_energy_in_hse06_ev": 3.74, "formation_energy_in_r2scan_ev": 4.56, "correction_included_in_hse06_ev": 0.07, "bonds_of_the_added_N": "O at 1.47, Sc at 2.11, Sc at 2.18, Sc at 2.20, Sc at 2.29 Å", "new_bonds_between_anions": ["O15–N105 at 1.47 Å"], "other_minima": [{"uncorrected_energy_over_this_in_hse06_ev": 0.24, "unpaired_electrons": 0}, {"uncorrected_energy_over_this_in_hse06_ev": 0.9, "unpaired_electrons": 2, "carriers": "some trapped elsewhere in the film"}], "unpaired_electrons_tried_in_either_method": [0, 2], "starts": {"HSE06": 4, "r²SCAN": 16}, "largest_force_ev_per_angstrom": 0.04, "relaxed_positions_of_atoms_that_moved_over_0.15_angstrom": {"O4": [3.84, -0.91, 3.22], "O6": [5.9, 0.33, 6.25], "O8": [9.31, 1.97, 10.25], "O10": [5.46, 5.76, -1.4], "O11": [11.07, 10.5, 10.18], "O14": [8.24, 3.4, 7.61], "O15": [5.37, 9.11, 7.42], "O16": [3.14, 1.61, 8.66], "O29": [11.64, 0.15, 2.29], "O30": [9.28, 0.91, 4.19], "O32": [3.5, 9.98, 0.77], "O35": [3.26, 9.96, 9.01], "O38": [9.21, 4.13, 4.53], "O42": [3.3, 10.24, 5.81], "O44": [11.45, 6.68, 4.64], "O49": [6.35, 5.41, 6.95], "O53": [5.75, 11.5, 9.14], "O55": [1.55, 8.0, 7.04], "O58": [3.88, 6.45, 6.86], "Sc64": [2.16, 8.28, 5.2], "Sc69": [2.3, 0.23, 4.0], "Sc74": [1.94, 2.7, 6.51], "Sc77": [4.12, 11.11, 7.49], "Sc87": [6.83, 4.4, 8.64], "Sc90": [7.85, 7.92, 5.27], "Sc92": [5.55, 7.08, 7.73], "Sc94": [2.44, 11.35, 10.49], "Sc102": [5.14, 9.97, 4.85], "Sc103": [-0.12, 5.48, 5.53], "N105": [6.12, 8.61, 6.26]}}, {"charge": "0", "unpaired_electrons": 1, "carriers": "on or beside the defect", "formation_energy_in_hse06_ev": 5.59, "formation_energy_in_r2scan_ev": 5.51, "bonds_of_the_added_N": "Sc at 2.07, Sc at 2.09, Sc at 2.15, Sc at 2.72 Å", "atoms_with_most_spin": [{"atom": "N105", "spin": 0.83}], "unpaired_electrons_tried_in_either_method": [1], "starts": {"HSE06": 1, "r²SCAN": 14}, "largest_force_ev_per_angstrom": 0.012, "relaxed_positions_of_atoms_that_moved_over_0.15_angstrom": {"N105": [6.18, 8.32, 5.88]}}, {"charge": "−1", "unpaired_electrons": 0, "lowest_of_the_charges_tried_at_fermi_levels": "above 1.82 eV", "formation_energy_in_hse06_ev": 7.37, "formation_energy_in_r2scan_ev": 6.58, "correction_included_in_hse06_ev": 0.09, "bonds_of_the_added_N": "Sc at 1.98, Sc at 2.03, Sc at 2.05, Sc at 2.31 Å", "unpaired_electrons_tried_in_either_method": [0], "starts": {"HSE06": 2, "r²SCAN": 8}, "largest_force_ev_per_angstrom": 0.017}]}